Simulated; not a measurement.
{"formula": "BaCa2PbCl8", "space_group": "P2/m", "property": "spin–orbit splittings at the band edges", "method": {"name": "r²SCAN with spin–orbit coupling", "program": "dft", "known_error": "In our tests on 11 semiconductors with no atom heavier than tellurium, r²SCAN's split-off energies were typically 5% under the measured ones (in Carrier and Wei, arXiv:cond-mat/0403409), while its gaps are usually too narrow, and its spin splittings have had only one test against measurement (Sakano et al., arXiv:1205.3005)."}, "notes": ["The bands, and so the gap, were made self-consistent with spin–orbit coupling, with no atom moved.", "The crystal has an inversion, which with time reversal keeps every level twofold, so no band's spins are split.", "Coordinates of k are in the reciprocal axes of the conventional cell.", "The remaining notes are on the crystal's structure and ground state.", "Without spin–orbit coupling, the gap in r²SCAN+rVV10 of a halide of Tl or Pb is typically about 10% too narrow.", "With spin–orbit coupling a gap in r²SCAN+rVV10 is usually too narrow, so it needn't be nearer the real one than the gap without."], "structure": {"cell": {"a": 6.528, "b": 8.654, "c": 6.506, "beta": 90.71}, "sites": [["Ba", "1a", 0, 0, 0], ["Ca", "2l", 0.5, 0.2546, 0.5], ["Pb", "1b", 0, 0.5, 0], ["Cl", "2m", 0.2715, 0, 0.6227], ["Cl", "2n", 0.2662, 0.5, 0.6413], ["Cl", "4o", 0.2663, 0.2622, 0.1528]], "relaxed_in": "r²SCAN+rVV10", "starting_structure": "a calculated one from the Alexandria database"}, "values": {"r²SCAN_gap_without_the_coupling_eV": 4.75, "r²SCAN_gap_with_the_coupling_eV": 3.9, "valence_top_at": "zone-boundary point k = (0.5, 0.5, 0)", "conduction_bottom_at": "near k = (0.25, 0.5, −0.25)", "valence_spin_splitting_meV": 0, "valence_spin_splitting_coefficient_α_eV_Å": 0, "conduction_spin_splitting_meV": 0, "conduction_spin_splitting_coefficient_α_eV_Å": 0}, "ground_state": {"method": "r²SCAN+rVV10", "program": "dft", "energy_above_hull_meV_per_atom": 74, "magnetic_order": "none"}, "notes_on_the_results": {"notes": ["Without the coupling, the conduction edge at the zone-boundary point k = (0, 0.5, 0.5) has three levels within 952 meV. With it, the second pair of levels there lies 1.34 eV higher than the first, and the third 1.80 eV higher. The closest fit to one threefold level has a split-off energy of 1.42 eV. That doesn't count as a value, since levels so far apart may be unrelated, and fit by chance.", "Without the coupling, the valence edge isn't a threefold level that lies clear of the other bands, so it gets no split-off energy."]}, "run_times": {"this_property": ["r²SCAN single point, 2 runs (12 atoms): 13 s (36 k-points) and 24 s (96 k-points) on 4 vCPUs (Intel Xeon).", "r²SCAN single point with band energies, 2 runs (12 atoms, 36 k-points): 6 s (bands at 52 k-points) and 13 s (bands at 90 k-points) on 16 vCPUs (Intel Xeon).", "r²SCAN single point with band energies (12 atoms, 36 k-points, bands at 25 k-points): 22 s on 4 vCPUs (Intel Xeon).", "r²SCAN+SOC single point with band energies (12 atoms, 36 k-points, with a search for the band edges over many further k-points): 26 s on 16 vCPUs (Intel Xeon).", "Together these used 16 vCPU-minutes."]}}